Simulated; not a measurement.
{"formula": "TiPdAuGa", "space_group": "F-43m", "property": "plasma frequency and Fermi velocity", "method": {"name": "r²SCAN", "program": "The DFT code and BoltzTraP2 26.3.1", "known_error": "In our tests on 28 metals, its plasma frequencies missed the measured ones by 13% in the median and were mostly too high, most of all in the magnets Fe and FeSn, at 1.7 and 2.6 times the measured."}, "notes": ["BoltzTraP2 interpolated the bands from 120 irreducible k-points. The sums over the Fermi surface are at 300 K, without spin–orbit coupling. The plasma frequency is Drude's, unscreened. All electrons are taken to have one mean free path λ, which isn't calculated. Correlations that make electrons heavier are left out."], "structure": {"cell": {"a": 6.313}, "sites": [["Ti", "4a", 0, 0, 0], ["Pd", "4c", 0.25, 0.25, 0.25], ["Au", "4d", 0.75, 0.75, 0.75], ["Ga", "4b", 0.5, 0.5, 0.5]], "relaxed_in": "r²SCAN", "starting_structure": "a calculated one from the Alexandria database"}, "values": {"plasma_frequency_eV": 4.61, "rms_fermi_velocity_1e5_m_per_s": 5.01, "resistivity_times_mean_free_path_1e-16_ohm_m2": 11.9}, "ground_state": {"method": "r²SCAN", "program": "dft", "energy_above_hull_meV_per_atom": 100, "magnetic_order": "none"}, "notes_on_the_results": {"notes": ["On their own k-mesh, these sums have 0.51 states per eV and atom at the Fermi level."]}, "run_times": {"this_property": ["r²SCAN single point with band energies, 3 runs (4 atoms, 9×9×9 k-mesh): from 9 s (bands at 56 k-points) to 17 s (bands at 320 k-points) on 4 vCPUs (AMD EPYC), summing to 37 s.", "BoltzTraP2, band interpolation and Boltzmann transport, 2 runs (4 atoms, 4 bands): 6 s (56 irreducible k-points) and 10 s (120 irreducible k-points) on 4 vCPUs (Intel Xeon).", "Together these used 3.5 vCPU-minutes."]}}